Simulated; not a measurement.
{"formula": "BaAgP3O9", "space_group": "P2_12_12_1", "property": "point defect", "of": {"defect": "Ba on Ag's site"}, "method": {"name": "HSE06 supercell at one k-point, with the atoms held where r²SCAN left them after a search in PBEsol, and corrected for its size", "program": "VASP 6.6.1, with our DFT code for the band gap and the permittivities, and pydefect 0.10.1 for the correction", "known_error": "This sort of defect wasn't checked systematically, but donors' levels deeper than 0.1 eV were 0.3 eV from measured ones on average, and anion vacancies' 0.5 eV."}, "notes": ["Charges from +1 to −1 were calculated, in a supercell of 112 atoms whose images lie 11.8 Å apart. There, at one mean-value k-point, away from Γ, VASP relaxed eleven defect structures with PBEsol, and then, with r²SCAN, the best at each charge that the defect held. A relaxation stops, often at its first step in the second functional, once it is predicted to gain under 4 meV more in the first or 8 meV in the second, and that gain is counted. One that runs out of steps may have up to 50 meV left. The size correction (after Kumagai and Oba) uses a static permittivity of 6.3 to 7.2 by axis.", "This Ba has its usual valence at a charge of +1, so at −1 the last electrons may be trapped on the host's atoms beside it. Only the nearest neighbours are listed, so longer bonds may be left out.", "The remaining notes are on the crystal's structure and ground state.", "r²SCAN puts Cu's and Ag's filled d levels too high, so such a compound's gap is typically 0.8 to 1.5 eV too narrow, and can close."], "caution": "Some of these results are doubtful; see the notes after them.", "structure": {"cell": {"a": 5.91, "b": 11.113, "c": 12.358}, "sites": [["Ag", "4a", 0.1029, 0.0166, 0.3665], ["Ba", "4a", 0.0958, 0.3904, 0.4187], ["P", "4a", 0.0896, 0.2956, 0.6854], ["P", "4a", 0.1055, 0.6537, 0.6432], ["P", "4a", 0.1113, 0.9138, 0.6317], ["O", "4a", -0.0075, 0.0627, 0.9308], ["O", "4a", 0.0139, 1.001, 0.5526], ["O", "4a", 0.0837, 0.1797, 0.763], ["O", "4a", 0.0766, 0.4021, 0.7732], ["O", "4a", 0.1062, 0.7815, 0.5806], ["O", "4a", 0.1154, 0.7979, 0.886], ["O", "4a", 0.1633, 0.0587, 0.1796], ["O", "4a", 0.1733, 0.3673, 0.1978], ["O", "4a", 0.1886, 0.6994, 0.1287]], "relaxed_in": "r²SCAN", "starting_structure": "a measured one from the Crystallography Open Database"}, "values": {"host_band_gap_eV": 5.13, "stable_charges": [1, -1], "transition_levels": [{"charges": "+1/-1", "above_valence_band_eV": 3.84, "below_conduction_band_eV": 1.29}]}, "ground_state": {"method": "r²SCAN", "program": "our DFT code", "energy_above_hull_meV_per_atom": 0, "magnetic_order": "none"}, "notes_on_the_results": {"notes": ["VASP then ran HSE06 on four of the defect's structures and on the perfect cell, with the atoms held. Those are the states that were stable in r²SCAN or might become so, and the hybrid hasn't tested any other charge. The valence-band top is the perfect cell's highest level, moved by r²SCAN's step from its k-point to the true top, and the gap of 5.1 eV is HSE06's by our DFT code.", "As the Fermi level rises through the gap, the defect's charge goes from +1 to −1. (+1/−1) lies 3.84 eV above the valence-band top and 1.29 eV below the conduction-band bottom. It takes more than one electron at once (negative U), and there the charge 0 lies 1.11 eV higher.", "Counting from the valence-band top, the study from r²SCAN's energies, in the same gap, has (+1/−1) at 3.68 eV.", "At a charge of +1, it has 7 O at 2.57 to 2.98 Å, where Ag had 7 O at 2.36 to 3.13 Å. At a charge of −1, it has 8 O at 2.58 to 3.01 Å, where Ag had 6 O at 2.36 to 2.67 Å, and lies 0.4 Å off the site, and one Ag atom has moved 2.1 Å towards the defect's site.", "At a charge of −1 the extra electrons spread widely from each of the search's usual starting structures that settled in PBEsol, whose conduction band lies too low. So four distorted starting structures were relaxed again at a k-point where that band lies 0.61 eV higher. The lowest structure that kept those electrons localised was relaxed in r²SCAN at the usual k-point, and kept them there too.", "HSE06 often makes so wide a gap too narrow, by a few tenths of an eV or, in the widest, by over 2 eV, so levels may lie further from one edge or both than is given, and one just inside the true gap may be missed."]}, "run_times": {"this_property": ["Our DFT code, r²SCAN single point (56 atoms, 12 k-points): 60 s on 4 vCPUs (AMD EPYC).", "Our DFT code, HSE06 single point with band energies (56 atoms, 8 k-points, bands at 1 k-point): 4.8 min on 32 vCPUs (AMD EPYC).", "Our DFT code, r²SCAN single point with band energies (56 atoms, 45 k-points, bands at 4 k-points): 41 s on 16 vCPUs (AMD EPYC).", "Our DFT code, r²SCAN DFPT Γ-point phonons, permittivity and Born charges with their ground state (56 atoms, 12 k-points, further k-points of its own for the field's response): 6.8 min on 16 vCPUs (AMD EPYC).", "pydefect, finite-size charge corrections, 20 runs: 2 to 6 s each on 4 vCPUs, summing to 63 s.", "Its runs, timed or not, include those on the perfect crystal, and the semilocal search for the defect's structures."]}}